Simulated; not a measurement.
{"formula": "C8H10Cu2F4N4O2", "space_group": "P2_1/c", "property": "band gap", "method": {"name": "HSE06, without phonons or spin–orbit coupling", "program": "dft", "known_error": "In our tests on nine magnetic oxides of copper, HSE06's gap was always wider than the measured one, by 1.4 eV on average."}, "notes": ["Excitations within a partly filled d shell can absorb light far below this gap.", "Coordinates of k are in the reciprocal axes of the conventional cell.", "The remaining notes are on the crystal's structure and ground state.", "r²SCAN binds monovalent Cu in oxides too weakly against divalent Cu and the metal, by about 0.1 eV for each Cu atom in our test against measurement. So it makes Cu₂O unstable against CuO and Cu, though the real one is stable.", "r²SCAN+rVV10 can choose the wrong magnetic order, or give one to a crystal that really has none."], "structure": {"cell": {"a": 7.935, "b": 7.521, "c": 10.134, "beta": 116.3}, "sites": [["Cu", "4e", 0.1141, 0.0986, 0.4183], ["C", "4e", 0.2826, 0.5617, 0.6827], ["C", "4e", 0.3912, 0.1149, 0.7297], ["C", "4e", 0.4312, 0.6099, 0.653], ["C", "4e", 0.4856, 0.524, 0.9247], ["O", "4e", 0.1053, 0.6287, 0.2725], ["N", "4e", 0.3112, 0.5168, 0.8183], ["N", "4e", 0.3639, 0.072, 0.5935], ["H", "4e", 0.0777, 0.7209, 0.3308], ["H", "4e", 0.1263, 0.5149, 0.3284], ["H", "4e", 0.1386, 0.5599, 0.5982], ["H", "4e", 0.2677, 0.1539, 0.7421], ["H", "4e", 0.4089, 0.642, 0.5424], ["F", "4e", 0.0381, 0.6427, 0.9315], ["F", "4e", 0.1714, 0.1557, 0.9183]], "relaxed_in": "r²SCAN+rVV10", "starting_structure": "a measured one from the Crystallography Open Database"}, "values": {"band_gap_eV": 3.46, "gap_type": "direct", "valence_top_at": "Γ", "conduction_bottom_at": "Γ", "least_direct_gap_eV": 3.46, "sizes_of_the_largest_moments_within_atomic_spheres_μB": {"Cu": 0.79}}, "ground_state": {"method": "r²SCAN+rVV10", "program": "dft", "energy_above_hull_meV_per_atom": 200, "band_gap_eV": 1.37, "magnetic_order": "antiferromagnetic"}, "notes_on_the_results": {"notes": ["The valence bands are as high at the zone-boundary point k = (0, 0.5, 0.5), to within 0.01 eV.", "The remaining notes are on the crystal's structure and ground state.", "Its volume ends 5% smaller than in the measured structure from which it began. The calculation leaves out thermal and zero-point expansion."]}, "run_times": {"this_property": ["HSE06 single point with band energies (60 atoms, 18 k-points, bands at 6 k-points, spin-polarised): 77 s on 32 vCPUs (AMD EPYC)."]}}